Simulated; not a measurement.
{"formula": "LaAuGa", "space_group": "Imm2", "property": "surface energy and work function", "of": {"face": "(0 1 1)", "terminations": ["Au, with La at 0.19 Å beneath it as cut", "LaGa, with Au at 0.73 Å beneath it as cut"]}, "method": {"name": "r²SCAN on a slab", "program": "dft", "known_error": "In our r²SCAN tests, work functions were 0.2 eV too low on average and up to 0.7 (37 faces of 16 crystals), and five elements' mean surface energies within 21% of measurement; compounds' are untested."}, "notes": ["The surface stress is rough: in our test on one face of a metal, it went from 0.8 to 1.9 N/m with the mesh and the thickness.", "The cut breaks 11.8 La–Au (3.21 to 3.29 Å), 11.8 La–Ga (3.36 to 3.48 Å), 3.9 Au–Ga (2.72 Å) and 3.9 La–La (3.79 Å) bonds per nm², for the two new faces together.", "The slab's two sides differ, so its energy and stress are their means, and any pair of numbers is in the order of the terminations.", "The slab is bare and stoichiometric. A learned potential (PET-OMat) chose its cut and starting positions, from which r²SCAN relaxed it, with its middle held. A reconstruction may have been missed, and no other thickness was tried.", "The values leave out spin–orbit coupling."], "values": {"mean_surface_energy_J_per_m2": 0.9, "work_function_eV": [2.83, 2.97], "mean_tensile_surface_stress_averaged_over_directions_N_per_m": 1.0, "outer_atoms_move_out_from_slab_middle_A": [{"Au": -0.26}, {"La": 0.02, "Ga": -0.12}]}, "structure": {"cell": {"a": 4.646, "b": 7.535, "c": 7.958}, "sites": [["La", "2a", 0, 0, 0], ["La", "2b", 0, 0.5, 0.0544], ["Au", "4d", 0, 0.2263, 0.3631], ["Ga", "4d", 0, 0.3093, 0.6962]], "relaxed_in": "r²SCAN", "starting_structure": "a calculated one, made by putting other elements into a structure from the Materials Project or the Crystallography Open Database and relaxing it with the learned potential PET-OMat", "slab": {"atoms": 18, "thickness_A": 16.4, "surface_cell": {"a": 4.65, "b": 5.95, "gamma": 67.0}}}, "ground_state": {"method": "r²SCAN", "program": "dft", "energy_above_hull_meV_per_atom": 0, "magnetic_order": "none"}, "run_times": {"this_property": ["The learned potential PET-OMat, first guess at the structure, which DFT may not use (6 atoms): 9 s on 4 vCPUs (AMD EPYC).", "The learned potential PET-OMat, screening and relaxations of candidate slabs, 3 runs (at most 112 atoms): from 53 s (1 face) to 3.0 min (12 faces) on 16 vCPUs (AMD EPYC), summing to 4.8 min.", "r²SCAN relaxation in a fixed cell, 5 runs (cell with vacuum): from 55 s (24 atoms, 49 k-points, 5 steps) to 6.9 min (48 atoms, 20 k-points, 10 steps) on 16 vCPUs, summing to 14 min.", "r²SCAN single point, 10 runs: from 25 s (6 atoms, 12×12×12 k-mesh) to 7.6 min (48 atoms, 48 k-points, cell with vacuum) on 16 vCPUs, summing to 19 min.", "Together these used 10 vCPU-hours.", "These runs were for 5 cuts of its faces together."]}}